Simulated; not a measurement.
{"formula": "Ge4Se3S", "space_group": "P-1", "property": "point defect", "of": {"defect": "V on Ge's site", "site": ["Ge", "2i", 0.2415, 0.6162, 0.6207]}, "method": {"name": "HSE06 supercell at one k-point, with the atoms relaxed from where r²SCAN+rVV10 left them after a search in PBEsol, and corrected for its size", "program": "VASP 6.6.1, with our DFT code for the band gap and the permittivities, and pydefect 0.10.1 for the correction", "known_error": "Twelve levels of V to Ni in five semiconductors, none an oxide or halide, lay 0.2 eV too near the valence band on average and up to 0.75; those tests had no relaxation in the hybrid."}, "notes": ["Where V has a partly filled d or f shell, its levels are less sure, since its starting structures and spins are r²SCAN's, and a hybrid too can misplace such a shell.", "Only the nearest neighbours are listed, so longer bonds may be left out. An element's sites are numbered in the order in which the structure lists them.", "The remaining notes are on the crystal's structure and ground state.", "The gap in r²SCAN+rVV10 is typically 20 to 30% too narrow, by our tests."], "caution": "Some of these results are doubtful; see the notes after them.", "values": {"host_band_gap_eV": 1.46, "stable_charges": [0], "transition_levels": []}, "structure": {"cell": {"a": 5.877, "b": 5.877, "c": 11.481, "alpha": 101.78, "beta": 102.24, "gamma": 100.62}, "sites": [["Ge", "2i", 0.1279, 0.2457, 0.1247], ["Ge", "2i", 0.2415, 0.6162, 0.6207], ["Ge", "2i", 0.244, 0.8698, 0.3799], ["Ge", "2i", 0.3624, 0.255, 0.8678], ["Se", "2i", 0.2074, 0.6968, 0.1511], ["Se", "2i", 0.2975, 0.8065, 0.8499], ["Se", "2i", 0.3034, 0.2988, 0.3547], ["S", "2i", 0.1889, 0.2113, 0.6501]], "relaxed_in": "r²SCAN+rVV10", "starting_structure": "an ordered model of a disordered alloy, made by putting other elements into a structure from the Materials Project or the Crystallography Open Database and relaxing it with the learned potential PET-OMat"}, "ground_state": {"method": "r²SCAN+rVV10", "program": "our DFT code", "energy_above_hull_meV_per_atom": 31, "magnetic_order": "none"}, "notes_on_the_results": {"notes": ["Charges from +3 to −1 were calculated, in a supercell of 64 atoms whose images lie 11.8 Å apart. There, at one mean-value k-point, away from Γ, VASP relaxed 100 defect structures with PBEsol, and then, with r²SCAN+rVV10, the best at each charge that the defect held. A relaxation stops, often at its first step in the second functional, once it is predicted to gain under 4 meV more in the first or 8 meV in the second, and that gain is counted. One that runs out of steps may have up to 50 meV left. The size correction (after Kumagai and Oba) uses a static permittivity of 17 to 22 by axis. Each of three sites of Ge had its own search through the charges. The numbers here are for the site Ge2, on which the defect costs least in r²SCAN+rVV10, to within 0.05 eV, at a charge of 0. Of the four sites that Ge has, only three were calculated.", "VASP then relaxed the perfect cell and four of the defect's structures in HSE06, on the same lattice but without dispersion forces. The perfect cell's atoms moved by up to 0.01 Å, which gained 0.02 eV, and the defect's structures were given the same moves beforehand. The valence-band top is the perfect cell's highest level, moved by r²SCAN's step from its k-point to the true top. The gap of 1.46 eV is HSE06's by our DFT code on r²SCAN's structure, plus the 0.01 eV by which relaxing widened it at the cell's k-point.", "With r²SCAN+rVV10, VASP also ran the states that are stable or nearly so in a larger supercell, of 144 atoms whose images lie 15.6 Å apart, but at a charge of +1, a carrier that was held in the first cell didn't stay localised there. So they all keep the first cell's energies, of which that state's is less sure than usual.", "The defect is neutral at every Fermi level, with no level found in the gap. No positive state was found to be stable in the gap (though the crossing (+1/0) lies only 0.19 eV inside the valence band). No negative state was found to be stable in the gap (though the crossing (0/−1) lies only 0.04 eV inside the conduction band).", "Counting from the valence-band top, the study from r²SCAN+rVV10's energies, in HSE06's gap of 1.45 eV on r²SCAN's structure, has no level in the gap.", "At a charge of 0, with three unpaired electrons and 92% of the atoms' spin on one V, it has 1 S at 2.49 Å, 3 Se at 2.59 to 2.72 Å and 2 Ge at 2.95 to 3.00 Å, where Ge had 1 S at 2.44 Å and 2 Se at 2.56 Å, and lies 0.7 Å off the site.", "In HSE06 some of the charge is in a band at a charge of +3, so that state is left out.", "The defect's own relaxation in HSE06 gained 0.02 eV at +1, 0.02 eV at 0 and 0.02 eV at −1.", "The levels on the other sites are only for information, and are from r²SCAN+rVV10's energies, counted from HSE06's valence-band top. On Ge3 it costs 0.10 eV more in mid-gap, and has (0/−2) at 1.30 eV. On Ge1 it costs 0.33 eV more in mid-gap, and has (+1/0) at 0.14 eV."]}, "run_times": {"this_property": ["Our DFT code, r²SCAN single point (16 atoms, 32 k-points): 13 s on 4 vCPUs (AMD EPYC).", "Our DFT code, r²SCAN single point (16 atoms, 140 k-points): 18 s on 16 vCPUs (AMD EPYC).", "Our DFT code, r²SCAN single point with band energies, 3 runs (16 atoms): from 8 s (60 k-points, bands at 4 k-points) to 20 s (32 k-points, bands at 133 k-points) on 16 vCPUs (AMD EPYC), summing to 41 s.", "Our DFT code, r²SCAN single point with band energies (16 atoms, 32 k-points, bands at 15 k-points): 17 s on 4 vCPUs (AMD EPYC).", "Our DFT code, HSE06 single point with band energies (16 atoms, 60 k-points, bands at 9 k-points): 6.8 min on 32 vCPUs (AMD EPYC).", "Our DFT code, r²SCAN DFPT Γ-point phonons, permittivity and Born charges with their ground state (16 atoms, 84 k-points, 216-point k-mesh for the density and further k-points of its own for the field's response): 7.6 min on 16 vCPUs (AMD EPYC).", "pydefect, finite-size charge corrections, 105 runs: 1 to 4 s each on 4 vCPUs, summing to 4.6 min.", "Its runs, timed or not, include those on the perfect crystal, and the semilocal search for the defect's structures."]}}